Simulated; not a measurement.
{"step": "cyclo[CCCHCHCH]* → CCHCHCHC*", "face": "ZrSi₂(021)", "about": "Part of a network of reactions for the thermal atomic layer deposition of ZrSi2 on itself. The slab was cut from the crystal at rev-vdW-DF2's lattice (a = 3.698, b = 14.789, c = 3.674 Å), and is 8.9 Å thick, with its lowest 56% of atoms held and Si outermost. In rev-vdW-DF2 it had the lowest surface energy, by only 2.8%, of 36 endings of 9 low-index faces that aren't polar, each in its smallest cell, at chemical potentials midway between those of the film's equilibria with its two neighbouring solids. In rev-vdW-DF2's tests of this slab with Cl, CO and an adatom, a finer k-mesh than the energies' moved an energy of adsorption by up to 0.02 eV (1.3%), a wider cell (where the site was the same) by 0.03 eV (2.3%), and more held layers by 0.10 eV (7.1%), where the percentages are of those energies' mean size. By rev-vdW-DF2's static energies this ending would take up more Si even at the film's Si-poor limit, so a lone fragment here binds to a face that would probably be partly covered.", "method": "Plane-wave PAW DFT in our DFT code. rev-vdW-DF2 made the structures and vibrations, from starts that learned potentials proposed, and r²SCAN+rVV10, optB88-vdW and RPBE are single points on those structures. optB88-vdW is close kin to rev-vdW-DF2, so their agreement shows little, and RPBE has no dispersion, so it binds large fragments too weakly. A star marks what is adsorbed. Each fragment is alone in its cell on a clean face, where a film that grows is crowded and rough. Energies are electronic, with no zero-point energy unless they say so. The slab is Zr18Si36, with its lowest 30 atoms held, in a cell of 0.92 nm² by 27.5 Å, with a dipole correction. Its k-mesh is 2×2 shifted for structures and 3×3 for energies, which are extrapolated from a Gaussian smearing of 0.2 eV. Each energy had a search for lower electronic states. rev-vdW-DF2's also tested for a magnet, and the other methods have spin only where it found one. Wavenumbers are with the slab held still, so by the reduced mass the stretch of a bond to one of its atoms is too low, by up to about half where that atom is much the lighter. Reactants and products are each at their lowest found, and apart, from runs that aren't among those timed here. Atoms count as bonded within 1.22 times the sum of their covalent radii plus 0.1 Å, and hollows of different stacking aren't told apart.", "search": "The learned potential PET-MAD began 18 scans and 40 guesses with the bonds half made, and refined the lowest, which it also tried at 24 other places. Another learned potential climbed from 32 copies of the lowest tops. DFT tried 1 of the lowest paths, and a lower one may exist. Moves between sites and conformers are taken to be faster than the step. One calculator jumped between all these structures, which is the likely cause of any warning on its trajectory's energy.", "known_errors": ["Against 15 barriers of small molecules on Ru, Rh, Ir and NiAl, derived from measurements (three are those of functionals that match molecular beams, one of them RPBE), the mean absolute error was 0.41 eV (46% of the mean size) in rev-vdW-DF2, 0.50 (55%) in r²SCAN+rVV10, 0.35 (39%) in optB88-vdW and 0.16 (18%) in RPBE. On average rev-vdW-DF2 put the 7 from the gas 0.56 eV (77%) too low, the 5 splittings on the surface 0.29 eV (31%) too low and the 3 recombinations 0.28 eV (22%) too high. In rev-vdW-DF2, 29 differences between them of over 0.2 eV (0.87 on average) were 58% off, and 86% had the right sign. So rev-vdW-DF2 missed our pass mark (0.2 eV and 25%, with differences under 50% off and 85% right in sign). RPBE met it. Trends between faces are barely tested. No measured case had a halogen, a precursor or a large ligand, or was on Mo or a silicide.", "A random 162 steps were searched again on PET-MAD alone, about three times as hard and from another seed. In rev-vdW-DF2 its top was over 0.1 eV lower (about 14% of a typical barrier) in 24, and that much higher in 11. Only 10 of the lower ones were converged saddles that lead to the products, and those were at most 0.5 eV lower.", "As a test of the program alone, VASP made r²SCAN+rVV10 single points on the same structures for 1099 steps of smaller fragments without spin. Its barriers differed from our DFT code's by a mean 0.004 eV (0.6% of their mean size), and by at most 0.03."], "outcome": "The top is a saddle that was converged on DFT's forces, with a negative curvature along its mode. DFT relaxations from its two sides gave the structures before and after it. Those could stop at 0.05 eV/Å, so either may be a shelf and no true minimum.", "top_above_the_reactants_eV": {"rev-vdW-DF2": 1.14, "r²SCAN+rVV10": 1.23, "optB88-vdW": 1.07, "RPBE": 1.13, "range": "0.16 eV, 14% of their mean size (0.16 eV without RPBE)"}, "reaction_energy_eV": {"rev-vdW-DF2": 0.86, "r²SCAN+rVV10": 0.83, "optB88-vdW": 0.78, "RPBE": 0.76, "range": "0.10 eV, 12% of their mean size (0.08 eV without RPBE)", "signs": "agree"}, "rates": {"about": "By transition-state theory, at kT/h over the highest in free energy of the top and the two sides, with no tunnelling, diffusion or count of equivalent paths. Where two fragments meet, a constant is per site, and is to be multiplied by both coverages. The adsorbate's atoms vibrate harmonically on a rigid slab, with imaginary modes and those under 50 cm⁻¹ raised to that, which understates the entropy of what is loosely bound.", "°C": [200, 300, 400], "forward": {"rev-vdW-DF2_zero_point_change_to_the_top_eV": -0.06, "rev-vdW-DF2_prefactor_over_the_top_at_300_°C_per_s": "6.6e+12", "log10_rate_constant_per_s": {"rev-vdW-DF2": [1.3, 3.4, 4.8], "r²SCAN+rVV10": [0.3, 2.5, 4.1], "optB88-vdW": [2.0, 3.9, 5.3], "RPBE": [1.4, 3.4, 4.9], "range": [1.7, 1.4, 1.2], "range_without_RPBE": [1.7, 1.4, 1.2]}}, "backward": {"rev-vdW-DF2_zero_point_change_to_the_top_eV": -0.02, "rev-vdW-DF2_prefactor_over_the_top_at_300_°C_per_s": "2.5e+12", "log10_rate_constant_per_s": {"rev-vdW-DF2": [9.7, 10.2, 10.5], "r²SCAN+rVV10": [8.3, 9.0, 9.5], "optB88-vdW": [9.5, 10.0, 10.4], "RPBE": [8.7, 9.3, 9.8], "range": [1.4, 1.2, 1.0], "range_without_RPBE": [1.4, 1.2, 1.0]}}}, "in_rev-vdW-DF2": {"apart": {"cyclo[CCCHCHCH]*": "C to 1 Si and 1 Zr (×2)", "CCHCHCHC*": "C to 1 Si and 1 Zr; C to 2 Si and 2 Zr"}, "along_the_path": {"before": {"eV_against_the_top_on_the_structures_mesh": -0.53, "parting_C1–C2_Å": 1.54, "bonded": "C to 1 Si and 2 Zr; C to 1 Si and 1 Zr"}, "top": {"eV_against_the_top_on_the_structures_mesh": 0.0, "parting_C1–C2_Å": 2.31, "bonded": "C to 1 Si and 2 Zr; C to 1 Si and 1 Zr"}, "after": {"eV_against_the_top_on_the_structures_mesh": -0.01, "parting_C1–C2_Å": 2.47, "bonded": "C to 1 Si and 2 Zr; C to 1 Si and 1 Zr"}}, "at_the_top": {"bonds_to_the_slab_Å": {"C1–Si(s)": [1.86], "C1–Zr(s)": [2.38, 2.46], "C2–Si(s)": [1.86], "C2–Zr(s)": [2.28]}, "own_bonds_Å": {"C2–C3": 1.38, "C3–H4": 1.1, "C3–C5": 1.4, "C5–H6": 1.09, "C1–C7": 1.41, "C5–C7": 1.39, "C7–H8": 1.1}, "bader_charge_e": -2.11, "bader_charges_e": {"C1": -1.2, "C2": -1.01, "C3": 0.0, "H4": 0.05, "C5": -0.01, "H6": 0.03, "C7": -0.02, "H8": 0.04}, "work_function_eV": {"clean": 4.95, "with_it": 4.43}, "d_band_centre_of_the_bonded_atoms_when_clean_eV": 1.31, "largest_move_of_a_slab_atom_Å": 0.23, "wavenumbers_cm-1": "67 136 190 215 278 320 345 451 508 664 726 810 856 903 1057 1101 1173 1219 1340 1421 1478 3027 3031 3109", "structure_Å": "C1 0.00 0.00 0.62; C2 0.58 -2.23 0.79; C3 1.07 -2.04 2.07; H4 1.56 -2.88 2.58; C5 1.05 -0.78 2.68; H6 1.45 -0.61 3.67; C7 0.52 0.25 1.90; H8 0.45 1.26 2.33; Zr(s) 1.24 1.35 -1.02; Zr(s) -0.72 -1.60 -0.98; Si(s) -1.48 0.96 0.04; Si(s) 1.50 -3.21 -0.51"}}, "doubts": ["Some of these results are doubtful; see the notes after them."], "notes_on_the_results": {"doubts": ["On a rigid slab the saddle has no imaginary mode, so its lowest one is left out of the rates."]}, "run_times": ["a search for a fragment's poses with the learned potential PET-MAD (62 atoms): 712 s on 16 vCPUs (Intel Xeon).", "a search for a step's saddles with the learned potential PET-MAD (62 atoms): 1,062 s on 16 vCPUs (Intel Xeon).", "rev-vdW-DF2 search for a saddle and its ends in our DFT code, with the learned potential PET-MAD choosing the steps, 2 runs (62 atoms): 194 to 307 s each on 16 vCPUs (AMD EPYC, Intel Xeon).", "rev-vdW-DF2 relaxation of a slab in our DFT code (54 atoms): 18 s on 16 vCPUs (AMD EPYC).", "rev-vdW-DF2 single point on a slab in our DFT code, with a search for lower electronic states, 3 runs (54 to 62 atoms): 10 to 330 s each on 16 vCPUs (AMD EPYC, Intel Xeon).", "r²SCAN+rVV10 single point on a slab in our DFT code, with a search for lower electronic states, 2 runs (54 to 62 atoms): 97 to 227 s each on 16 vCPUs (Intel Xeon).", "optB88-vdW single point on a slab in our DFT code, with a search for lower electronic states, 2 runs (54 to 62 atoms): 38 to 75 s each on 16 vCPUs (Intel Xeon).", "RPBE single point on a slab in our DFT code, with a search for lower electronic states, 2 runs (54 to 62 atoms): 22 to 42 s each on 16 vCPUs (AMD EPYC, Intel Xeon).", "searches for saddles and their ends with a learned potential, and not DFT (62 atoms): 14 s on one shared H100.", "rev-vdW-DF2 force constants of an adsorbate by finite differences in our DFT code, 2 runs (62 atoms): 191 to 217 s each on 16 vCPUs (AMD EPYC, Intel Xeon)."]}